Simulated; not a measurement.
{"formula": "Bi2Te2O5(TeO3)2", "space_group": "P2_1/c", "property": "point defect", "of": {"defect": "interstitial Te"}, "method": {"name": "r²SCAN supercell at one k-point, searched from several starting structures in PBEsol, relaxed in VASP, given its energies by single points in our DFT code, corrected for its size, and set against HSE06's band edges", "program": "VASP 6.6.1 for the supercells' structures, with our DFT code for their energies, our DFT code for the band edges and the permittivity, and pydefect 0.10.1 for the correction", "known_error": "This sort of defect wasn't checked systematically, but donors' levels deeper than 0.1 eV were 0.4 eV from measured ones on average, and anion vacancies' 0.6 eV; formation energies were 0.5 eV off for Schottky and Frenkel pairs, nearly all in halides, and a like calculation of neutral oxygen vacancies was 0.8 eV off. All those tests but the oxygen vacancies' had VASP's energies for the supercells, and not our DFT code's. The cells weren't relaxed again in our DFT code, which would usually change the energies only slightly. A capture's relaxation and emission peak are more sensitive to that."}, "notes": ["Charges from +4 to −2 were calculated, in a supercell of 136 atoms whose images lie 10.7 Å apart. There, at one mean-value k-point, away from Γ, VASP relaxed 23 defect structures with PBEsol, and then, with r²SCAN, the best at each charge that the defect held. A relaxation stops, often at its first step in the second functional, once it is predicted to gain under 4 meV more in the first or 8 meV in the second, and that gain is counted. One that runs out of steps may have up to 50 meV left. The size correction (after Kumagai and Oba) uses a static permittivity of 25 to 30 by axis.", "The remaining notes are on the crystal's structure and ground state.", "Without spin–orbit coupling, the gap in r²SCAN of a compound of Pb, Bi or Po can be far wider than the real one, as it is in PbTe and Bi₂Te₃.", "With spin–orbit coupling a gap in r²SCAN is usually too narrow, so it needn't be nearer the real one than the gap without."], "caution": "Some of these results are doubtful; see the notes after them.", "values": {"host_band_gap_eV": 4.07, "stable_charges": null, "transition_levels": [{"charges": "+4/+2", "above_valence_band_eV": 2.06, "below_conduction_band_eV": 2.01}, {"charges": "+2/0", "above_valence_band_eV": 2.11, "below_conduction_band_eV": 1.96}, {"charges": "0/-1", "above_valence_band_eV": 2.43, "below_conduction_band_eV": 1.64}, {"charges": "-1/-2", "above_valence_band_eV": 2.56, "below_conduction_band_eV": 1.5}], "formation_energy_with_fermi_level_at_valence_band_top_eV": {"+4": -5.07, "+3": -2.47, "+2": -0.95, "+1": 1.51, "0": 3.26, "-1": 5.69, "-2": 8.25}, "formation_energy_with_fermi_level_in_mid_gap_eV": 3.06, "growth_for_these_energies": {"favours_the_defect": "most", "chemical_potentials_from_elements_at_0_K_eV": {"Te": 0.0}, "in_equilibrium_with": ["elemental Te"]}, "opposite_growth": {"chemical_potentials_from_elements_at_0_K_eV": {"Te": -0.88}, "in_equilibrium_with": ["solid TeO₂ from the Materials Project", "solid BiTeO₄ from the Materials Project"], "adds_to_formation_energy_eV": 0.88}, "unpaired_electrons": {"+4": 0, "+2": 0, "0": 0, "-1": 1, "-2": 0}, "capture_of_a_carrier": {"charge_before": 1, "captures": "electron", "zero_phonon_line_eV": 2.32, "relaxation_energy_eV": 1.17, "mean_phonon_energy_meV": 34, "huang_rhys_factor": null, "classical_barrier_to_nonradiative_capture_eV": 0.28, "emission_peak_if_radiative_eV": 1.15, "emission_width_at_300_K_eV": 0.62}}, "structure": {"cell": {"a": 7.019, "b": 8.015, "c": 19.64, "beta": 105.76}, "sites": [["Bi", "4e", 0.143, 0.1183, 0.0778], ["Bi", "4e", 0.347, 0.6106, 0.915], ["Te", "4e", 0.0351, 0.1643, 0.2542], ["Te", "4e", 0.1827, 0.6431, 0.0722], ["Te", "4e", 0.3395, 0.1197, 0.926], ["Te", "4e", 0.4874, 0.0846, 0.7424], ["O", "4e", 0.0571, 0.6762, 0.9702], ["O", "4e", 0.0637, 0.6466, 0.3444], ["O", "4e", 0.0991, 0.0717, 0.958], ["O", "4e", 0.2062, 0.5226, 0.7666], ["O", "4e", 0.2077, 0.154, 0.7493], ["O", "4e", 0.2439, 0.169, 0.3925], ["O", "4e", 0.321, 0.6544, 0.5836], ["O", "4e", 0.3673, 0.519, 0.0373], ["O", "4e", 0.3856, 0.6033, 0.1885], ["O", "4e", 0.4616, 0.1724, 0.0218], ["O", "4e", 0.4765, 0.224, 0.6649]], "relaxed_in": "r²SCAN", "starting_structure": "a measured one from the Crystallography Open Database"}, "ground_state": {"method": "r²SCAN", "program": "our DFT code", "energy_above_hull_meV_per_atom": 0, "magnetic_order": "none"}, "notes_on_the_results": {"notes": ["Aligned by the mean electrostatic potential, HSE06's valence-band top lies 0.50 eV below r²SCAN's, and its conduction-band bottom 0.27 eV above r²SCAN's, whose gap is 3.30 eV with the supercell's settings. These values leave out spin–orbit coupling, which narrows the ground state's gap by 0.27 eV. Unless it is said below, a deep level stays put while those edges move, so its depth changes by that edge's shift.", "The formation energies and levels are from single points in our DFT code with r²SCAN, at the same k-point, on the structures that VASP relaxed: the perfect cell's and the defect's at charges of +4, +3, +2, +1, 0, −1 and −2. The elements' energies are our DFT code's too, as the chemical potentials are. The structures, the spins, the orbitals that decide which states count and the relaxation that follows a capture are VASP's. So are r²SCAN's own gap and band edges above, and the energy by which the perfect crystal traps a carrier, which therefore compares only roughly with the energies here.", "The level (+4/+2) takes more than one electron at once (negative U), and there the charge +3 lies 0.54 eV higher. The level (+2/0) takes more than one electron at once (negative U), and there the charge +1 lies 0.36 eV higher.", "At a charge of +4, it has 3 O at 1.83 to 1.96 Å, and 2 O atoms have moved 1.0 to 1.2 Å off their sites. At a charge of +2, it has 3 O at 1.98 to 2.21 Å, and one Bi atom has moved 0.8 Å away from it. At a charge of 0, it has 1 O at 2.00 Å, and 4 O atoms have moved 1.0 to 1.2 Å off their sites. At a charge of −1, with one unpaired electron and 40% of the atoms' spin on one Te, it has 1 O at 2.52 Å and 2 Te at 2.88 to 2.99 Å, and 3 O atoms have moved 1.5 to 1.9 Å away from it. At a charge of −2, it has 4 Te at 2.74 to 3.27 Å, 5 O at 3.04 to 3.26 Å and 1 Bi at 3.11 Å, and 2 O atoms have moved 1.2 to 1.6 Å away from it.", "At a charge of +1 the defect can capture an electron from the conduction-band bottom, which frees 2.32 eV. The atoms then move, by 14.5 amu^½ Å in mass-weighted distance, and give 1.17 eV to phonons, so the emission peaks at 1.15 eV. Of that relaxation, 0.20 eV is the correction for the cell's size, mostly for the ions' polarisation beyond it. The motion and its forces are only those within the cell. By the forces that set off that motion, the phonons' mean energy is 34 meV, and so the Huang–Rhys factor is 34. That makes the band 0.47 eV wide at half its height in the cold, and 0.62 eV at 300 K. The two states' parabolas cross 0.28 eV up, which is the classical barrier to capture without light. Any error in HSE06's gap passes into these energies. This capture is at the level (+1/0), 1.75 eV above the valence-band top and 2.32 eV below the conduction-band bottom. That isn't among the levels above, since the state at a charge of +1 misses being stable by 0.36 eV where it comes nearest. In that state, with one unpaired electron and 43% of the atoms' spin on one Te, it has 2 O at 2.02 to 2.18 Å, and one Te atom has moved 0.9 Å away from it. Stiff modes rule the phonons' mean energy, and far softer ones the atoms' motion, so that Huang–Rhys factor can't be trusted. The electron is taken from its band's edge, though by this method it first traps itself in this crystal, by 0.90 eV, which would lower the zero-phonon line by as much. In our tests in GaN, this method's emission peaks were 0.15 to 0.9 eV too low.", "The search stops at a charge of +4, though the defect has more electrons to lose. So a level may be missing, and the formation energy too high where the Fermi level is low.", "A separate search, for the crystal's doping limits, found this defect lower, with a formation energy at the valence-band top of −5.79 eV at a charge of +6 (for a charged state, that is VASP's energy plus the two codes' difference in this study). So which charges are stable isn't settled, nor is any level or energy that this undercuts.", "These numbers aren't settled, and are only for information. The charges that came out stable are +4, +2, 0, −1 and −2.", "O₂ is taken as no richer than at 1000 K and 1 bar, and all else is at 0 K. With the Fermi level less than 1.27 eV above the valence-band top its energy is below zero, so it would form until it had pushed the Fermi level back.", "The charge −1 is stable by only 0.07 eV, which is within this method's error, so it may not be stable at all. Each charge's spin was chosen in PBEsol, at a k-point that splits degenerate levels, so a higher one may be the true one. Only its likeliest places were calculated, so a lower one may have been missed. Only the nearest neighbours are listed, so longer bonds may be left out. In such a compound of Bi, HSE06's gap may be too wide as well as too narrow, and the levels' depths err with it. The edges' error also passes into the formation energies of charged states, and of those with a shallow or localised carrier.", "The remaining notes are on the crystal's structure and ground state.", "The ground state's band edges weren't searched for again with spin–orbit coupling, so its gap with that may be too wide."]}, "run_times": {"this_property": ["Our DFT code, r²SCAN single point (68 atoms, 12 k-points): 15 s on 16 vCPUs (AMD EPYC).", "Our DFT code, r²SCAN single point, 8 runs (1 k-point): from 3.2 min (137 atoms, charged cell) to 9.4 min (137 atoms, spin-polarised, charged cell) on 4 vCPUs (Intel Xeon), summing to 39 min.", "Our DFT code, HSE06 single point with band energies (68 atoms, 4 k-points, bands at 3 k-points): 6.6 min on 32 vCPUs (AMD EPYC).", "Our DFT code, r²SCAN single point with band energies (68 atoms, 24 k-points, bands at 4 k-points): 29 s on 16 vCPUs (AMD EPYC).", "Our DFT code, r²SCAN DFPT Γ-point phonons, permittivity and Born charges with their ground state (68 atoms, 12 k-points, further k-points of its own for the field's response): 11 min on 16 vCPUs (AMD EPYC).", "Our DFT code, r²SCAN DFPT Γ-point phonons with their ground state (68 atoms, 40 k-points): 42 min on 16 vCPUs (AMD EPYC).", "pydefect, finite-size charge corrections, 25 runs: 2 to 4 s each on 4 vCPUs, summing to 77 s.", "Its runs, timed or not, include those on the perfect crystal, and any on an element, but not those behind its hull of competing phases."]}}